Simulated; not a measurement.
{"formula": "C26H29NO6", "space_group": "P1", "property": "effective masses", "method": {"name": "r²SCAN+rVV10 without spin–orbit coupling or phonons, as the bare bands' conductivity masses, averaged over each edge's carriers at 300 K", "program": "The DFT code and BoltzTraP2 26.3.1"}, "notes": ["A carrier's mass is the harmonic mean over directions.", "The distance to the next band is the least at one k-point, among the states within 0.1 eV of the edge.", "A density-of-states mass gives the effective density of states at 300 K, and can lie under the conductivity mass where a band isn't parabolic.", "Values are capped at 50 mₑ. A heavier mass is only rough, and the interpolation's noise can make it far too light.", "Coordinates of k are in the reciprocal axes of the conventional cell.", "The remaining notes are on the crystal's structure and ground state.", "In a crystal of molecules, the gap in r²SCAN+rVV10 was typically 35 to 45% narrower than by G₀W₀ in our tests."], "caution": "Some of these results are doubtful; see the notes after them.", "values": {"electron_mass_mₑ": 19, "electron_masses_by_direction_mₑ": {"at 9° from the normal to the bc plane": 13, "at 15° from b": 16, "at 16° from the normal to the ab plane": 40}, "electron_density_of_states_mass_mₑ": 11, "effective_density_of_conduction_states_at_300_K_per_cm3": 9.2e+20, "conduction_bottom_at": "Γ", "distance_to_the_next_conduction_band_eV": 0.1, "hole_mass_mₑ": "over 50", "hole_masses_by_direction_mₑ": {"at 2° from b": 37, "at 15° from the normal to the bc plane": "over 50", "at 18° from the normal to the ab plane": "over 50"}, "hole_density_of_states_mass_mₑ": 19, "effective_density_of_valence_states_at_300_K_per_cm3": 2.1e+21, "valence_top_at": "Γ", "distance_to_the_next_valence_band_eV": 0.38}, "structure": {"cell": {"a": 6.522, "b": 7.715, "c": 10.804, "alpha": 73.03, "beta": 86.13, "gamma": 87.87}, "sites": [["C", "1a", 0, 0, 0], ["C", "1a", 0.0006, 0.6821, 0.9921], ["C", "1a", 0.1103, 0.2274, 0.8123], ["C", "1a", 0.1171, 0.0429, 0.8709], ["C", "1a", 0.1376, 0.9452, 0.1151], ["C", "1a", 0.1428, 0.7213, 0.8679], ["C", "1a", 0.1839, 0.9195, 0.8062], ["C", "1a", 0.1983, 0.3011, 0.6879], ["C", "1a", 0.2275, 0.4513, 0.1385], ["C", "1a", 0.2595, 0.7725, 0.1207], ["C", "1a", 0.2673, -0.0094, 0.6797], ["C", "1a", 0.2781, 0.1773, 0.6234], ["C", "1a", 0.5021, 0.0324, 0.3419], ["C", "1a", 0.5241, 0.8597, 0.4272], ["C", "1a", 0.627, 0.0699, 0.8751], ["C", "1a", 0.6564, 0.1592, 0.324], ["C", "1a", 0.6614, 0.1779, 0.967], ["C", "1a", 0.6993, 0.8128, 0.4982], ["C", "1a", 0.7155, 0.9062, 0.8941], ["C", "1a", 0.729, 0.626, 0.5909], ["C", "1a", 0.7431, 0.4804, 0.5193], ["C", "1a", 0.8324, 0.112, 0.3932], ["C", "1a", 0.8525, 0.9402, 0.4802], ["C", "1a", 0.8588, 0.8422, 0.0023], ["C", "1a", 0.8899, 0.183, 0.9907], ["C", "1a", 0.8877, 0.5346, 0.399], ["H", "1a", 0.0001, 0.6102, 0.1915], ["H", "1a", 0.0423, 0.9279, 0.2054], ["H", "1a", 0.0713, 0.6673, 0.7986], ["H", "1a", 0.1164, 0.3492, 0.139], ["H", "1a", 0.1537, 0.5135, 0.5386], ["H", "1a", 0.245, 0.0542, 0.1063], ["H", "1a", 0.286, 0.6418, 0.8872], ["H", "1a", 0.2884, 0.4215, 0.2341], ["H", "1a", 0.3252, 0.9004, 0.6247], ["H", "1a", 0.3354, 0.7217, 0.2116], ["H", "1a", 0.3506, 0.4532, 0.0648], ["H", "1a", 0.3456, 0.2303, 0.5255], ["H", "1a", 0.3748, 0.7921, 0.0398], ["H", "1a", 0.3625, 0.0687, 0.2903], ["H", "1a", 0.4029, 0.7621, 0.4393], ["H", "1a", 0.4427, 0.5592, 0.6608], ["H", "1a", 0.5256, 0.1262, 0.7974], ["H", "1a", 0.5921, 0.1039, 0.063], ["H", "1a", 0.6005, 0.4188, 0.8453], ["H", "1a", 0.591, 0.4611, 0.4896], ["H", "1a", 0.6396, 0.295, 0.2588], ["H", "1a", 0.6895, 0.8222, 0.8316], ["H", "1a", 0.7703, 0.7994, 0.0961], ["H", "1a", 0.7957, 0.3524, 0.5854], ["H", "1a", 0.8719, 0.6241, 0.6383], ["H", "1a", 0.9019, 0.2261, 0.0775], ["H", "1a", 0.9072, 0.5647, 0.9985], ["H", "1a", 0.9533, 0.2094, 0.381], ["H", "1a", 0.9887, 0.905, 0.5355], ["O", "1a", 0.0777, 0.5522, 0.4104], ["O", "1a", 0.2021, 0.4839, 0.6326], ["O", "1a", 0.5725, 0.583, 0.6936], ["O", "1a", 0.5688, 0.3517, 0.9364], ["O", "1a", 0.8124, 0.5623, 0.2905], ["O", "1a", 0.9962, 0.3193, 0.8846], ["N", "1a", 0.1186, 0.6284, 0.114]], "relaxed_in": "r²SCAN+rVV10", "starting_structure": "a measured one from the Crystallography Open Database"}, "ground_state": {"method": "r²SCAN+rVV10", "program": "dft", "energy_above_hull_meV_per_atom": 175, "magnetic_order": "none"}, "notes_on_the_results": {"notes": ["Holes, whose edge lies at Γ: 37.4 mₑ at 2° from b, 690 at 15° from the normal to the bc plane and 990 at 18° from the normal to the ab plane, with a harmonic mean of 100. Their density-of-states mass, with all bands and valleys, is 18.8 mₑ. At the edge's own wavevector, the next band lies 0.42 eV lower. Among the states within 0.1 eV of the edge, that vertical distance falls to about 0.38 eV.", "HSE06 puts the conduction bottom at zone-boundary point k = (0.5, 0, 0.5), so the electrons' masses may differ from these.", "HSE06 puts the valence top at zone-boundary point k = (0.5, 0, 0.5), so the holes' masses may differ from these.", "The remaining notes are on the crystal's structure and ground state.", "Its volume ends 5% smaller than in the measured structure from which it began. The calculation leaves out thermal and zero-point expansion."], "on_the_method": {"known_error": "We have no test on crystals of molecules or on bands as narrow as its electrons' and holes', whose masses depend strongly on the functional, and whose real carriers often hop as small polarons."}}, "run_times": {"this_property": ["r²SCAN+rVV10 single point with band energies, 4 runs (62 atoms, 18 k-points): from 46 s (bands at 61 k-points) to 2.6 min (bands at 320 k-points) on 16 vCPUs (Intel Xeon), summing to 5.8 min.", "BoltzTraP2, band interpolation and Boltzmann transport (62 atoms, 5 bands, 134 irreducible k-points): 3 s on 4 vCPUs (Intel Xeon).", "Together these used 93 vCPU-minutes."]}}